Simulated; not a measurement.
{"formula": "LiBaAuS2", "space_group": "P2/c", "property": "relaxed structure and formation energy", "method": {"name": "r²SCAN+rVV10", "program": "dft"}, "notes": ["A learned potential took the relaxation's first steps, and DFT finished it. No distortion of lower symmetry was looked for, except any that an order of spins or orbitals brings, so the crystal may be unstable against one.", "The values with spin–orbit coupling rest on a further run, with no atom moved. All the others leave it out.", "The hull is built from a list of measured and predicted phases of these elements, in the same method. Most of those were relaxed by a learned potential and then loosely by DFT, which in a few left the potential's cell as it was.", "In our tests the cohesive energies of 22 transition metals missed by 0.4 eV per atom on average, and a compound carries its elements' errors in proportion.", "The formation energy is relative to bcc Li, bcc Ba, fcc Au and orthorhombic S₈.", "Our list of phases has no other structure of this formula, so none was compared.", "The gap in r²SCAN+rVV10 is typically 20 to 30% too narrow, by our tests."], "values": {"formation_energy_eV_per_atom": -1.441, "energy_above_hull_meV_per_atom": 35, "cohesive_energy_eV_per_atom": 4.2, "band_gap_eV": 2.0, "gap_is_direct": false, "least_direct_gap_eV": 2.52, "density_g_per_cm3": 5.57, "volume_Å3_per_atom": 24.19, "magnetic_order": "none", "formation_energy_with_spin_orbit_eV_per_atom": -1.436, "band_gap_with_spin_orbit_eV": 1.91, "least_direct_gap_with_spin_orbit_eV": 2.39, "dimensions_of_bonding": 3, "is_polar": false, "nearest_neighbours_Å": {"Au–S": 2.3, "Li–S": 2.63, "Ba–S": 3.12}, "neighbours": {"Li": "4 S (2 at 2.63 and 2 at 2.64 Å) [LiS₄, with angles of 92, 101, 135 and 145°]", "Ba": "6 S (2 at 3.12, 2 at 3.13 and 2 at 3.23 Å) [BaS₆ octahedron, angles 76 to 103°]", "Au": "2 S at 2.30 Å (180° apart)", "S": "1 Au at 2.30 Å, 2 Li at 2.63 and 2.64 Å and 3 Ba (1 at 3.12, 1 at 3.13 and 1 at 3.23 Å)"}, "shortest_distances_of_other_pairs_Å": {"Li–Au": 2.99, "Ba–Au": 3.63, "Au–Au": 3.65, "Li–Li": 3.65, "Li–Ba": 3.8}, "lowest_mixture_of_other_formulas": [{"formula": "BaAu2S2", "space_group": "I4_1/amd", "share_of_atoms": 0.5, "formation_energy_eV_per_atom": -1.066}, {"formula": "Li2S", "space_group": "Fm-3m", "share_of_atoms": 0.3, "formation_energy_eV_per_atom": -1.511, "structure_is_from": "the Materials Project"}, {"formula": "BaS", "space_group": "Fm-3m", "share_of_atoms": 0.2, "formation_energy_eV_per_atom": -2.448, "structure_is_from": "the Materials Project"}], "energy_above_that_mixture_meV_per_atom": 35}, "structure": {"cell": {"a": 6.864, "b": 4.965, "c": 7.292, "beta": 103.26}, "sites": [["Li", "2e", 0, 0.4773, 0.25], ["Ba", "2f", 0.5, 0.8039, 0.25], ["Au", "2a", 0, 0, 0], ["S", "4g", 0.2503, 0.3177, 0.0478]], "relaxed_in": "r²SCAN+rVV10", "before_relaxation": {"source": "a calculated one from the Alexandria database", "space_group": "P2/c", "cell": {"a": 6.956, "b": 4.984, "c": 7.494, "beta": 102.89}, "sites": [["Li", "2e", 0, 0.4782, 0.25], ["Ba", "2f", 0.5, 0.8037, 0.25], ["Au", "2a", 0, 0, 0], ["S", "4g", 0.2513, 0.316, 0.0445]]}}, "notes_on_the_results": {"notes": ["Through its 4 S, Li shares edges with 2 Li and 2 Ba, and corners with 8 Ba. Through its 6 S, Ba shares edges with 2 Li and 6 Ba, and corners with 8 Li. That count leaves out Au.", "No moments survive from a start with parallel spins.", "The band gap is indirect, from the zone-boundary point k = (0.5, 0, 0) to Γ. The least direct gap lies at the zone-boundary point k = (0.5, 0, 0). Here k is in the reciprocal axes of the conventional cell."], "on_the_method": {"known_error": "On compounds with a large volume per atom in our tests, it missed measured formation enthalpies by 0.06 eV per atom and volumes by 1.7% on average. Its competing phases and elements may have used any of our builds. Put on one zero, their energies agreed within 0.13 meV per atom in nine of ten, but about one magnetic run in fifty ended in another state."}}, "run_times": {"relaxation_and_ground_state": ["The learned potential PET-MAD, first guess at the structure, which DFT may not use (10 atoms): 10 s on 4 vCPUs (AMD EPYC).", "r²SCAN+rVV10 single point, 3 runs (10 atoms): from 7 s (24 k-points) to 19 s (150 k-points) on 4 vCPUs (Intel Xeon), summing to 39 s.", "r²SCAN+rVV10 relaxation (10 atoms, 36 k-points, 6 steps): 10 s on 16 vCPUs (Intel Xeon).", "r²SCAN+rVV10 single point with band energies (10 atoms, 40 k-points, bands at 102 k-points): 10 s on 16 vCPUs (Intel Xeon).", "r²SCAN+rVV10 single point with band energies (10 atoms, 40 k-points, bands at 32 k-points): 11 s on 4 vCPUs (Intel Xeon).", "r²SCAN+rVV10+SOC single point with band energies (10 atoms, 24 k-points, bands at 12 k-points): 9 s on 16 vCPUs (Intel Xeon).", "Together these used 12 vCPU-minutes."]}}